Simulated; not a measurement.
{"material": "amorphous Sn₅₇In₃₂Ga₁₁ oxide", "family": "amorphous oxide semiconductors", "design": {"base": "Sn", "second": "Ga", "second_percent": 11, "third": "In", "third_percent": 32, "fourth": null, "fourth_percent": 0}, "nominal_atomic_percent": {"Ga": 3.95, "In": 11.49, "O": 64.09, "Sn": 20.47}, "method": "One cell of this glass, which learned potentials quenched from the melt and DFT then relaxed. One cell's values scatter about the glass's. Springs kept the hot anions from pairing. So fast a quench leaves more disorder than a real glass has, and the composition may really crystallise or unmix. VASP then calculated the cells in r²SCAN+rVV10 at one k-point, without spin. A cell counts as relaxed if no force is over 0.15 eV/Å. A learned potential proposes how the ions follow a strain or a field, and directions in which it slides are pinned. That can leave one cell's modulus a fifth too high. The moduli are Voigt's averages, an upper bound. Neighbours are counted within 1.32 times the cation's usual distance to its three nearest anions, and their means are over the cations. The mean bond length averages each kind of bond's median. The formation energy is from the elements' crystals and molecules, whose runs had their own cutoff and k-meshes, with no correction. The electrons' responses are plain r²SCAN's. ε∞ is from our DFT code, by perturbation theory on a 3×3×3 mesh, with the cells as VASP had relaxed them. The ions' part of κ is VASP's, with Born charges from a finite field at one k-point. The spectrum is VASP's, of independent electrons on a 3×3×3 mesh, with the empty bands raised by HSE06's shift. Tauc's line is fitted where α is 30,000 to 200,000 per cm, and no gap is given where it ends well below the cells' lowest transitions. The index is at 633 nm, from our DFT code's ε∞, with that spectrum's dispersion.", "check_against_measurements": {"summary": "Against measurements on dense films and bulk glasses of oxides and oxynitrides, this method's mean error, and its root-mean-square error in a change, were: density 1% low and 5% (45 cases); Young's modulus 18% low and 21% (29 cases); index 1% high and 3% (34 cases); dielectric constant κ 3% low and 37% (76 cases); Tauc gap 13% low and 23% (31 cases, and 1 with no value). Over amorphous materials of all sorts, they were 1% high and 2% for 50 bond lengths, and 1% high and 13% for 53 coordination numbers. No formation energy or thermal conductivity was compared. Those cases had ε∞ from VASP's finite field at one k-point, so the index and κ with our DFT code's ε∞ haven't been compared with measurements.", "properties": {"density": {"bar": "met", "least_change_taken_as_resolved": "12%"}, "Young's modulus": {"bar": "missed, with an error in a change of 21% (23% among films), against a bar of 11% and 64% for predicting no change", "least_change_taken_as_resolved": "26%"}, "refractive index": {"bar": "missed, with an error in a change of 4.1% among films, against a bar of 3.5% and 19% for predicting no change", "least_change_taken_as_resolved": "7%"}, "dielectric constant κ": {"bar": "missed, with an error in a change of 37% (45% among films), against a bar of 15% and 90% for predicting no change", "least_change_taken_as_resolved": "57%"}, "mean bond length": {"bar": "missed, with an error in a change of 2.7% among films, against a bar of 2% and 22% for predicting no change", "least_change_taken_as_resolved": "4%"}, "mean coordination number": {"bar": "missed, with an error in a change of 13% (15% among films), against a bar of 10% and 69% for predicting no change", "least_change_taken_as_resolved": "17%"}}}, "atoms_in_the_cell": {"Ga": 4, "In": 12, "O": 66, "Sn": 21}, "density_g_per_cm3": 6.584, "youngs_modulus_gpa": 116.566, "mean_coordination": 5.622, "mean_bond_length_angstrom": 2.081, "formation_energy_ev_per_atom": -1.776, "static_dielectric_constant": 15.952, "refractive_index": 2.157, "bulk_modulus_gpa": 108.787, "shear_modulus_gpa": 44.107, "electronic_dielectric_constant": 4.378, "hse06_gap_between_levels_at_gamma_ev": 2.24, "failures": [], "structure_from_the_learned_potential": {"cubic_cell_side_angstrom": 10.965, "positions_angstrom": {"Ga": [[3.743, 5.294, 3.661], [4.161, 8.206, 2.435], [10.438, 5.994, 1.99], [8.649, 1.475, 9.279]], "In": [[0.943, 4.53, 5.492], [7.47, 1.719, 1.242], [2.404, 6.014, 0.191], [3.376, 0.494, 0.544], [9.395, 9.448, 7.739], [8.843, 4.623, 10.539], [1.553, 3.196, 9.079], [5.071, 7.63, 5.497], [0.905, 3.077, 1.809], [7.009, 6.75, 7.947], [9.189, 10.105, 4.095], [7.156, 0.836, 6.352]], "O": [[10.168, 7.778, 8.928], [0.197, 9.399, 3.975], [2.099, 4.396, 7.419], [1.948, 9.101, 9.276], [8.287, 8.286, 3.376], [8.886, 5.904, 7.273], [7.389, 8.847, 8.083], [4.51, 9.128, 7.292], [9.991, 3.719, 6.146], [9.376, 8.64, 5.795], [8.238, 3.23, 8.842], [2.157, 0.253, 4.586], [4.357, 5.099, 10.617], [4.018, 6.409, 6.855], [5.889, 9.081, 2.303], [10.567, 6.644, 3.736], [6.201, 4.754, 7.295], [5.778, 0.389, 7.766], [7.217, 3.79, 0.624], [6.339, 6.552, 1.68], [4.483, 10.739, 9.879], [0.332, 6.498, 6.253], [2.738, 4.991, 2.116], [9.455, 1.662, 10.938], [4.562, 9.401, 4.567], [4.679, 6.842, 3.667], [5.238, 4.228, 2.672], [6.585, 8.558, 10.764], [0.266, 10.271, 7.06], [2.076, 3.79, 0.048], [4.117, 2.895, 8.328], [8.69, 0.501, 7.74], [1.004, 9.821, 0.892], [2.361, 8.31, 3.131], [5.739, 1.233, 2.255], [0.077, 3.724, 3.658], [10.657, 4.581, 9.294], [10.498, 10.343, 9.749], [7.005, 1.048, 10.149], [4.578, 2.158, 0.094], [1.727, 2.576, 5.429], [1.948, 1.201, 10.183], [0.514, 0.975, 2.136], [7.243, 10.632, 4.725], [4.909, 7.566, 9.068], [4.053, 3.924, 5.049], [10.377, 4.343, 1.142], [8.646, 0.078, 2.184], [7.601, 2.715, 5.665], [9.962, 1.07, 4.913], [8.178, 5.182, 4.181], [1.817, 6.54, 9.07], [3.544, 10.409, 2.239], [0.597, 6.884, 0.729], [2.229, 5.884, 4.614], [4.731, 0.937, 5.065], [7.266, 6.002, 9.839], [9.45, 8.946, 0.696], [0.385, 1.78, 8.042], [8.719, 6.25, 1.378], [2.952, 2.338, 2.388], [2.337, 8.535, 6.154], [8.12, 2.966, 2.848], [3.842, 7.537, 0.728], [6.96, 7.134, 5.884], [2.562, 0.542, 7.243]], "Sn": [[0.212, 8.47, 10.535], [10.904, 6.112, 8.124], [3.04, 7.796, 8.042], [1.258, 10.954, 8.762], [9.314, 2.978, 4.375], [10.164, 10.955, 0.852], [5.272, 1.615, 9.27], [4.157, 4.417, 7.057], [5.686, 10.695, 3.45], [5.562, 6.702, 10.804], [7.693, 8.168, 1.485], [8.136, 4.047, 7.048], [8.73, 6.996, 4.875], [1.185, 7.633, 4.672], [3.333, 2.138, 4.337], [1.608, 10.209, 2.829], [0.633, 1.046, 6.108], [4.037, 3.727, 1.123], [7.208, 4.813, 2.386], [5.802, 9.509, 9.041], [3.495, 10.331, 5.983]]}}, "structure_relaxed_by_dft": {"cubic_cell_side_angstrom": 10.95, "positions_angstrom": {"Ga": [[3.755, 5.285, 3.657], [4.163, 8.198, 2.429], [10.424, 5.974, 1.996], [8.675, 1.464, 9.248]], "In": [[0.939, 4.529, 5.48], [7.456, 1.713, 1.238], [2.4, 6.005, 0.195], [3.375, 0.5, 0.545], [9.386, 9.43, 7.729], [8.818, 4.604, 10.52], [1.525, 3.194, 9.076], [5.044, 7.626, 5.501], [0.892, 3.064, 1.795], [7.001, 6.747, 7.929], [9.175, 10.086, 4.089], [7.135, 0.837, 6.33]], "O": [[10.147, 7.761, 8.929], [0.198, 9.384, 3.974], [2.097, 4.382, 7.417], [1.933, 9.085, 9.259], [8.286, 8.263, 3.372], [8.876, 5.903, 7.241], [7.383, 8.839, 8.081], [4.504, 9.131, 7.296], [9.979, 3.706, 6.144], [9.364, 8.63, 5.79], [8.198, 3.213, 8.82], [2.157, 0.25, 4.586], [4.351, 5.089, 10.597], [4.0, 6.396, 6.861], [5.897, 9.076, 2.292], [10.554, 6.623, 3.749], [6.19, 4.754, 7.267], [5.774, 0.388, 7.754], [7.182, 3.78, 0.614], [6.322, 6.541, 1.678], [4.475, 10.735, 9.865], [0.345, 6.502, 6.255], [2.732, 4.985, 2.114], [9.469, 1.678, 10.918], [4.55, 9.396, 4.562], [4.688, 6.839, 3.665], [5.232, 4.222, 2.672], [6.586, 8.548, 10.745], [0.274, 10.251, 7.048], [2.07, 3.783, 0.048], [4.134, 2.882, 8.311], [8.688, 0.495, 7.7], [1.018, 9.802, 0.893], [2.361, 8.293, 3.131], [5.724, 1.248, 2.261], [0.069, 3.735, 3.637], [10.623, 4.56, 9.266], [10.475, 10.335, 9.735], [7.023, 1.017, 10.133], [4.585, 2.157, 0.088], [1.72, 2.579, 5.416], [1.923, 1.202, 10.19], [0.517, 0.966, 2.14], [7.234, 10.626, 4.698], [4.891, 7.56, 9.059], [4.061, 3.908, 5.049], [10.362, 4.332, 1.113], [8.634, 0.077, 2.17], [7.58, 2.715, 5.643], [9.944, 1.072, 4.896], [8.163, 5.164, 4.182], [1.801, 6.529, 9.071], [3.554, 10.396, 2.243], [0.6, 6.879, 0.744], [2.237, 5.876, 4.613], [4.73, 0.947, 5.079], [7.254, 5.982, 9.818], [9.439, 8.936, 0.699], [0.355, 1.78, 8.039], [8.699, 6.234, 1.382], [2.946, 2.325, 2.38], [2.34, 8.529, 6.151], [8.122, 2.964, 2.823], [3.834, 7.531, 0.719], [6.94, 7.139, 5.867], [2.559, 0.559, 7.248]], "Sn": [[0.21, 8.457, 10.532], [10.887, 6.102, 8.115], [3.028, 7.785, 8.038], [1.256, 10.944, 8.754], [9.296, 2.978, 4.366], [10.159, 10.947, 0.85], [5.298, 1.621, 9.26], [4.148, 4.406, 7.049], [5.665, 10.685, 3.44], [5.553, 6.689, 10.784], [7.683, 8.154, 1.484], [8.117, 4.043, 7.03], [8.714, 6.98, 4.881], [1.189, 7.623, 4.672], [3.326, 2.131, 4.329], [1.613, 10.188, 2.83], [0.62, 1.051, 6.104], [4.035, 3.719, 1.119], [7.199, 4.806, 2.38], [5.795, 9.503, 9.035], [3.494, 10.33, 5.988]]}}, "run_times": ["r²SCAN response to a field in our DFT code, 4 runs (103 atoms): 31 to 38 s each on one H100."]}